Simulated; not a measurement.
{"formula": "GdYO2", "space_group": "R-3m", "property": "Mössbauer parameters", "of": {"nucleus": "155Gd"}, "method": {"name": "r²SCAN", "program": "dft", "known_error": "In our tests its isomer shifts missed 17 measured ones by 0.02 mm/s on average, of a range of 0.7."}, "notes": ["The parameters are for atoms at rest. Velocities are for the γ ray of 86.5 keV. The coupling is eQVzz, for the ground level's tabulated quadrupole moment Q of +1270 mb (Stone, IAEA, INDC(NDS)-0833, 2021).", "The isomer shift is against a source in SmPd₃, from the density at the nucleus by a straight line that is fitted to the measured shifts of 17 sites. Thirteen of those sites are in closely related silicides, and none is in an oxide. In our tests on three metals, Vzz was 0.4 to 1.6 times the measured one.", "Spin–orbit coupling is left out, which can move the gradients at and beside Gd. In our tests it moved some heavy elements' by next to nothing, and Bi's in Bi₂Se₃ by over half.", "The gradients are those of the magnetic state, whose order, uneven filling of the orbitals or slight distortion can give a site a gradient or an asymmetry that the structure's symmetry forbids.", "The remaining notes are on the crystal's structure and ground state.", "A non-collinear magnetic order, of which none was calculated, may be lower.", "Without a U, r²SCAN can turn an insulating oxide or halide with moments into a metal.", "r²SCAN can choose the wrong magnetic order in a metal."], "caution": "The crystal's structure or ground state is in some doubt; see the notes after the results.", "structure": {"cell": {"a": 3.586, "c": 19.66}, "sites": [["Gd", "3a", 0, 0, 0], ["Y", "3b", 0, 0, 0.5], ["O", "6c", 0, 0, 0.1136]], "relaxed_in": "r²SCAN", "starting_structure": "a calculated one from the Alexandria database"}, "values": {"sites": {"Gd": {"isomer_shift_mm_per_s": 0.02, "quadrupole_coupling_mm_per_s": -23.1, "Vzz_1e21_V_per_m2": -52.5, "asymmetry": 0.01, "Vzz_axis": "along c (towards a neighbouring O)"}}}, "ground_state": {"method": "r²SCAN", "program": "dft", "energy_above_hull_meV_per_atom": 103, "magnetic_order": "antiferromagnetic"}, "notes_on_the_results": {"notes": ["No hyperfine field is given, since in our tests at Eu and Gd its contact part was 3 to 8 times the whole measured field.", "The remaining notes are on the crystal's structure and ground state.", "In its magnetic order, a distortion strains the crystal by up to 0.3%, which is averaged out in the structure that is given."]}, "run_times": {"this_property": ["r²SCAN single point with electric field gradients, 2 runs (8 atoms, spin-polarised): 72 s (1,440 k-points) and 2.0 min (3,000 k-points) on 16 vCPUs (AMD EPYC)."]}}